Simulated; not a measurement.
{"formula": "C7H3NO5W", "space_group": "P2_1/c", "property": "electric field gradients and quadrupole couplings", "method": {"name": "r²SCAN+rVV10", "program": "dft", "known_error": "In our tests on 74 crystals, 83 quadrupole couplings of various elements lay typically 10% from the measured ones, and within 25% four times in five, though small ones can be far off."}, "notes": ["The gradients are for atoms at rest. Vzz is the tensor's principal value of largest size. A coupling is the size of eQVzz/h, for the isotope's tabulated quadrupole moment Q (Stone, IAEA, INDC(NDS)-0833, 2021). A site's number counts its element's sites in the structure's order.", "Spin–orbit coupling is left out, which can move the gradients at and beside W. In our tests it moved some heavy elements' by next to nothing, and Bi's in Bi₂Se₃ by over half.", "We haven't compared a gradient at W with measurement, so the known error doesn't cover it.", "Our tests had no ²H, and no ¹⁴N in a molecule. Where water or a CH₃, NH₃ or NH₄ group turns, a measured coupling is an average, and can be far smaller.", "The remaining notes are on the crystal's structure and ground state.", "In a crystal of molecules, the gap in r²SCAN+rVV10 was typically 35 to 45% narrower than by G₀W₀ in our tests."], "structure": {"cell": {"a": 5.501, "b": 13.233, "c": 13.007, "beta": 102.12}, "sites": [["W", "4e", 0.1724, 0.1246, 0.2989], ["C", "4e", 0.0208, 0.1196, 0.4302], ["C", "4e", 0.0692, 0.5223, 0.2704], ["C", "4e", 0.0694, 0.7362, 0.2615], ["C", "4e", 0.2321, 0.6312, 0.5436], ["C", "4e", 0.3117, 0.1295, 0.1667], ["C", "4e", 0.4193, 0.0126, 0.3604], ["C", "4e", 0.4156, 0.7045, 0.5896], ["O", "4e", 0.0703, 0.6172, -0.0017], ["O", "4e", 0.2103, 0.0367, 0.814], ["O", "4e", 0.2112, 0.7029, 0.7971], ["O", "4e", 0.3775, 0.1296, 0.0882], ["O", "4e", 0.4439, 0.05, 0.6058], ["N", "4e", 0.4398, 0.2361, 0.3732], ["H", "4e", 0.0761, 0.6323, 0.5835], ["H", "4e", 0.165, 0.6485, 0.4604], ["H", "4e", 0.3162, 0.5561, 0.5504]], "relaxed_in": "r²SCAN+rVV10", "starting_structure": "a measured one from the Crystallography Open Database"}, "values": {"sites": {"W": {"Vzz_1e21_V_per_m2": 16.4, "asymmetry": 0.08}, "C1": {"Vzz_1e21_V_per_m2": -6.93, "asymmetry": 0.04}, "C2": {"Vzz_1e21_V_per_m2": -6.18, "asymmetry": 0.02}, "C3": {"Vzz_1e21_V_per_m2": -6.74, "asymmetry": 0.06}, "C4": {"Vzz_1e21_V_per_m2": 2.15, "asymmetry": 0.02}, "C5": {"Vzz_1e21_V_per_m2": -6.7, "asymmetry": 0.06}, "C6": {"Vzz_1e21_V_per_m2": -6.96, "asymmetry": 0.05}, "C7": {"Vzz_1e21_V_per_m2": -3.61, "asymmetry": 0.02}, "O1": {"Vzz_1e21_V_per_m2": -2.22, "asymmetry": 0.15, "isotope": "17O", "quadrupole_coupling_size_MHz": 1.37, "highest_NQR_line_MHz": 0.41}, "O2": {"Vzz_1e21_V_per_m2": 0.39, "asymmetry": 0.72, "isotope": "17O", "quadrupole_coupling_size_MHz": 0.238, "highest_NQR_line_MHz": 0.066}, "O3": {"Vzz_1e21_V_per_m2": -1.94, "asymmetry": 0.34, "isotope": "17O", "quadrupole_coupling_size_MHz": 1.2, "highest_NQR_line_MHz": 0.352}, "O4": {"Vzz_1e21_V_per_m2": -1.17, "asymmetry": 0.35, "isotope": "17O", "quadrupole_coupling_size_MHz": 0.725, "highest_NQR_line_MHz": 0.213}, "O5": {"Vzz_1e21_V_per_m2": -2.38, "asymmetry": 0.23, "isotope": "17O", "quadrupole_coupling_size_MHz": 1.47, "highest_NQR_line_MHz": 0.437}, "N": {"Vzz_1e21_V_per_m2": -4.5, "asymmetry": 0.03, "Vzz_axis": "towards a neighbouring C", "isotope": "14N", "quadrupole_coupling_size_MHz": 2.22, "highest_NQR_line_MHz": 1.69}, "H1": {"Vzz_1e21_V_per_m2": 2.72, "asymmetry": 0.05, "isotope": "2H", "quadrupole_coupling_size_MHz": 0.188, "highest_NQR_line_MHz": 0.143}, "H2": {"Vzz_1e21_V_per_m2": 2.76, "asymmetry": 0.04, "isotope": "2H", "quadrupole_coupling_size_MHz": 0.191, "highest_NQR_line_MHz": 0.145}, "H3": {"Vzz_1e21_V_per_m2": 2.75, "asymmetry": 0.04, "isotope": "2H", "quadrupole_coupling_size_MHz": 0.19, "highest_NQR_line_MHz": 0.144}}}, "ground_state": {"method": "r²SCAN+rVV10", "program": "dft", "energy_above_hull_meV_per_atom": 441, "magnetic_order": "none"}, "notes_on_the_results": {"notes": ["Among the atoms of N, Vzz lies along 2 different directions.", "By Löwdin's projections, N's p orbital along the axis of Vzz holds 1.43 electrons, and the two across it 1.20 each on average. These counts move charge from anions to cations, so they compare only between sites with like neighbours, and to about 0.03 electron. In our tests such counts followed large changes of a gradient, but not always those of about 10%."]}, "run_times": {"this_property": ["r²SCAN+rVV10 single point with electric field gradients (68 atoms, 48 k-points): 50 s on 16 vCPUs (Intel Xeon).", "r²SCAN+rVV10 single point (68 atoms, 48 k-points): 2.0 min on 16 vCPUs (Intel Xeon).", "Together these used 46 vCPU-minutes."]}}